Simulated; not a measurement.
{"formula": "Eu4N2HBr", "space_group": "R-3m", "property": "relaxed structure and formation energy", "method": {"name": "r²SCAN", "program": "dft", "known_error": "On compounds other than oxides and halides in our tests, it missed measured formation enthalpies by 0.06 eV per atom and volumes by 1.6% on average. Its competing phases and elements may have used any of our builds. Put on one zero, their energies agreed within 0.13 meV per atom in nine of ten, but about one magnetic run in fifty ended in another state."}, "notes": ["A learned potential took the relaxation's first steps, and DFT finished it. No distortion of lower symmetry was looked for, except any that an order of spins or orbitals brings, so the crystal may be unstable against one.", "The hull is built from a list of measured and predicted phases of these elements, in the same method. Most of those were relaxed by a learned potential and then loosely by DFT, which in a few left the potential's cell as it was.", "A label such as Eu1 counts that element's sites, in the structure's order.", "Our list of phases has no other structure of this formula, so none was compared.", "r²SCAN can make the volume of a compound of divalent Eu 5% too small.", "r²SCAN can choose the wrong magnetic order in a metal."], "caution": "Some of these results are doubtful; see the notes after them.", "structure": {"cell": {"a": 3.705, "c": 39.972}, "sites": [["Eu", "6c", 0, 0, 0.1082], ["Eu", "6c", 0, 0, 0.374], ["N", "6c", 0, 0, 0.2577], ["H", "3a", 0, 0, 0], ["Br", "3b", 0, 0, 0.5]], "relaxed_in": "r²SCAN", "before_relaxation": {"source": "a calculated one, made by putting other elements into a structure from the Materials Project or the Crystallography Open Database and relaxing it with the learned potential PET-OMat", "space_group": "R-3m", "cell": {"a": 3.723, "c": 39.888}, "sites": [["Eu", "6c", 0, 0, 0.1076], ["Eu", "6c", 0, 0, 0.3734], ["N", "6c", 0, 0, 0.2582], ["H", "3a", 0, 0, 0], ["Br", "3b", 0, 0, 0.5]]}}, "values": {"formation_energy_eV_per_atom": -1.272, "energy_above_hull_meV_per_atom": 5, "cohesive_energy_eV_per_atom": 4.02, "band_gap_eV": 0.0, "states_at_fermi_level_per_eV_per_atom": 0.71, "unenhanced_sommerfeld_coefficient_mJ_per_K2_per_mol_of_atoms": 1.68, "density_g_per_cm3": 7.51, "volume_Å3_per_atom": 19.8, "magnetic_order": "ferromagnetic", "kind_of_order_is_decided_in_this_method": false, "net_moment_μB_per_formula_unit": 28.0, "dimensions_of_bonding": 3, "is_polar": false, "nearest_neighbours_Å": {"Eu–N": 2.5, "Eu–H": 2.69, "Eu–Br": 3.17}, "neighbours": {"Eu1": "3 N at 2.50 Å, 3 Br at 3.17 Å and 9 Eu (3 at 3.44 and 6 at 3.71 Å) [EuN₃Br₃ octahedron, angles 72 to 95°]", "Eu2": "3 N at 2.56 Å and 3 H at 2.69 Å [EuN₃H₃ octahedron, uneven bonds]", "N": "6 Eu (3 at 2.50 and 3 at 2.56 Å)", "H": "6 Eu at 2.69 Å", "Br": "6 Eu at 3.17 Å"}, "lowest_mixture_of_other_formulas": [{"formula": "Eu2NBr", "space_group": "R-3m", "share_of_atoms": 0.5, "formation_energy_eV_per_atom": -1.614, "structure_is_by_analogy": true}, {"formula": "Eu2NH", "space_group": "R-3m", "share_of_atoms": 0.5, "formation_energy_eV_per_atom": -0.942, "structure_is_by_analogy": true}], "energy_above_that_mixture_meV_per_atom": 5}, "notes_on_the_results": {"notes": ["The states at the Fermi level are averaged over about 0.1 eV. Its bands overlap so little that this average may be what gives it most of them, so they and the Sommerfeld coefficient are only rough.", "Through its 3 N and 3 Br, Eu1 shares edges with 12 Eu, and corners with 6 Eu (Eu–N/Br–Eu 178 to 180°). Through its 3 N and 3 H, Eu2 shares edges with 12 Eu, and corners with 6 Eu (Eu–N/H–Eu 178 to 180°).", "The formation energy is relative to distorted bcc Eu (antiferromagnetic in r²SCAN), N₂ molecules, H₂ molecules and solid Br₂.", "The relaxed crystal is itself among the listed phases, one built by analogy with a form of Sr₄N₂BrCl.", "The magnetic order is undecided, since the lowest states are too close to rank with confidence.", "It has no gap, as the valence and conduction bands overlap, by at least 0.13 eV. r²SCAN puts europium's filled 4f states too high, which often closes a gap, and then makes its magnetic order unreliable. In that functional the crystal's electrons nearly fill whole bands, so the real one may well be a semiconductor."]}, "run_times": {"relaxation_and_ground_state": ["r²SCAN single point, 12 runs (spin-polarised): from 18 s (8 atoms, 200 k-points, light settings) to 33 s (16 atoms, 100 k-points, light settings) on 4 vCPUs (Intel Xeon), summing to 5.0 min.", "r²SCAN single point, 12 runs (spin-polarised): from 5 s (16 atoms, 100 k-points, light settings) to 28 s (32 atoms, 64 k-points, light settings) on 16 vCPUs, summing to 2.8 min.", "r²SCAN relaxation (8 atoms, 256 k-points, spin-polarised, 5 steps): 11 s on 16 vCPUs (Intel Xeon).", "r²SCAN single point with band energies, 3 runs (8 atoms, 722 k-points, spin-polarised): from 8 s (bands at 12 k-points) to 29 s (bands at 160 k-points) on 16 vCPUs, summing to 57 s.", "Together these used 82 vCPU-minutes."]}}